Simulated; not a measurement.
{"formula": "CrMoO4", "space_group": "I4_1md", "property": "piezoelectric response", "method": {"name": "r²SCAN+U (U = 1 eV on Cr and 2.7 eV on Mo), from the Berry phases and stresses of strained cells, the Born charges and the vibrations at Γ, at 0 K, with those charges from Berry phases, and with the electronic permittivity in HSE06, in its magnetic order", "program": "dft", "known_error": "In our tests of r²SCAN on three crystals like wurtzite, d₃₃ was 2 to 20% from the measured one, and a soft crystal's coefficients, or those whose electrons' and atoms' parts largely cancel, can be much further off; none of those tests was on a magnet."}, "notes": ["Perturbation theory here doesn't take r²SCAN with spin, so the electronic permittivity, on which k² and g rest in part, is HSE06's. In our tests HSE06's electronic permittivity was 5% below the measured one in MnO, and 7 to 25% below PBEsol+U's in four oxides.", "The coefficients are the independent ones of one domain, in Voigt's notation, with x along a and y in the plane of a and b. e is for a held strain, and d for a free crystal. Both change sign in the inverted crystal.", "The remaining notes are on the crystal's structure and ground state.", "The gap in r²SCAN+U may be too narrow, but a U on Mo or W can also open a gap in a crystal that is really a metal.", "r²SCAN+U can choose the wrong magnetic order, or give one to a crystal that really has none."], "structure": {"cell": {"a": 6.424, "c": 6.166}, "sites": [["Cr", "4a", 0, 0, 0], ["Mo", "4a", 0, 0, 0.485], ["O", "8b", 0, 0.193, 0.2477], ["O", "8b", 0, 0.2039, 0.7603]], "relaxed_in": "r²SCAN+U (U = 1 eV on Cr and 2.7 eV on Mo)", "starting_structure": "a calculated one from the Alexandria database"}, "values": {"largest_longitudinal_e_C_per_m2": 1.93, "largest_longitudinal_d_pC_per_N": 6.0, "largest_shear_d_pC_per_N": 5.5, "size_of_hydrostatic_d_pC_per_N": 2.9, "largest_longitudinal_g_mV_m_per_N": 37.1, "largest_thickness_coupling_k2_percent": 5.7, "largest_shear_thickness_coupling_k2_percent": 1.8, "largest_clamped_film_e31f_C_per_m2": 0.59, "largest_harvesting_figure_GPa": 2.2, "e_C_per_m2": {"e15": -0.32, "e31": -0.17, "e33": -1.93}, "d_pC_per_N": {"d15": -2.6, "d31": 1.6, "d33": -6.0}, "elastic_constants_GPa": {"C11": 458, "C12": 47.2, "C13": 160, "C33": 402, "C44": 126, "C66": 52.6}}, "ground_state": {"method": "r²SCAN+U", "program": "dft", "energy_above_hull_meV_per_atom": 0, "magnetic_order": "ferromagnetic"}, "notes_on_the_results": {"notes": ["The longitudinal e is largest in size along c, at −1.93 C/m². Of that, −0.01 comes from the electrons with the atoms held, and −1.92 from the atoms' shifts, to which the vibration at 255 cm⁻¹ (72% O and 27% Mo, by kinetic energy) gives −1.62.", "A plate's most nearly longitudinal thickness vibration has a coupling k² of up to 5.7%, with the plate's normal along c. Along it, the static permittivity with the cell held is 17.1, and the stiffness against stretching is 402 GPa. A shear thickness vibration's k² is up to 1.8%, with the normal along (x, y, z) = (0.64, 0.00, 0.77). Its motion is along (x, y, z) = (0.75, 0.00, −0.66), with an e of 0.66 C/m² in size and a stiffness at zero field of 134 GPa. The static permittivity along that normal is 19.6.", "In a film that its substrate holds in the plane, the transverse coefficient e₃₁,f, which is the charge on its faces for a stretch in the plane, is up to 0.59 C/m² in size, with the film's normal along c. With that normal, e₃₁,f is +0.59 C/m² for any stretch in the plane. Of the +0.59, −0.06 comes from the electrons with the atoms held, and +0.65 from the atoms' shifts, to which the vibration at 255 cm⁻¹ (72% O and 27% Mo, by kinetic energy) gives +0.47. The harvesting figure e₃₁,f²/ε is up to 2.2 GPa, with the normal along c, where the film's relative permittivity is 18.2.", "In size, the largest longitudinal d is 6.0 pC/N, along c. The largest voltage coefficient g of a plate with electrodes on its faces, which is d over the free crystal's permittivity, both along its normal, is 37.1 mV m/N, along c. The largest shear coefficient of any cut is 5.5 pC/N in size, with the field along any direction 40° from c, and the shear in a plane that contains the field. The hydrostatic coefficient, which is the polarisation that an equal pressure on all sides gives, is 2.9 pC/N in size. For a field along the polar axis, in whichever sense gives the larger result, the least of the three principal strain coefficients is −1.6 pC/N.", "For comparison, the crystal was relaxed again and calculated wholly in PBEsol, with a U of 2.8 eV on Cr and 4.38 eV on Mo. Its volume there is 0.7% smaller. Its gap on the k-mesh is then 0.67 eV. That gives a largest longitudinal e of 1.36 C/m² and d of 4.4 pC/N. That relaxation, and any run in PBEsol with phonons or Berry phases, count in this record's times, but not in its values."]}, "run_times": {"this_property": ["r²SCAN+U finite-difference Γ-point phonons with their ground state (12 atoms, 192 k-points, spin-polarised): 2.5 min on 16 vCPUs (Intel Xeon).", "r²SCAN+U single point with Berry-phase polarisation, 8 runs (12 atoms, spin-polarised): from 47 s to 71 s (both of those: 7×7×7 k-mesh) on 4 vCPUs (Intel Xeon), summing to 8.4 min.", "r²SCAN+U single point with Berry-phase polarisation, 12 runs (12 atoms, spin-polarised): from 17 s (6×6×6 k-mesh) to 75 s (7×7×7 k-mesh) on 16 vCPUs (Intel Xeon), summing to 7.2 min.", "HSE06 single point (12 atoms, 4×4×4 k-mesh, spin-polarised): 76 s on 16 vCPUs (Intel Xeon).", "HSE06 DFPT permittivity and Born charges with their ground state (12 atoms, 4×4×4 k-mesh, further k-points of its own for the field's response, spin-polarised): 2.6 min on 32 vCPUs (Intel Xeon).", "PBEsol+U single point, 6 runs (12 atoms, spin-polarised): from 8 s (45 k-points, light settings) to 38 s (360 k-points) on 4 vCPUs (Intel Xeon), summing to 2.0 min.", "PBEsol+U search for the lowest filling of the orbitals, 2 runs (12 atoms, 3×3×3 k-mesh, spin-polarised, light settings): 9 to 49 s each on 4 vCPUs (Intel Xeon).", "PBEsol+U relaxation, 2 runs (12 atoms, spin-polarised): 20 s (192 k-points, 2 steps) and 23 s (72 k-points, 6 steps) on 4 vCPUs (Intel Xeon).", "PBEsol+U single point with band energies (12 atoms, 7×7×7 k-mesh, bands at 97 k-points, spin-polarised): 18 s on 16 vCPUs (Intel Xeon).", "PBEsol+U single point with band energies (12 atoms, 7×7×7 k-mesh, bands at 20 k-points, spin-polarised): 27 s on 4 vCPUs (Intel Xeon).", "PBEsol+U DFPT Γ-point phonons, permittivity and Born charges with their ground state (12 atoms, 192 k-points, further k-points of its own for the field's response, spin-polarised): 96 s on 16 vCPUs (Intel Xeon).", "PBEsol+U single point with Berry-phase polarisation, 5 runs (12 atoms, 6×6×6 k-mesh, spin-polarised): 33 to 62 s each on 4 vCPUs (Intel Xeon), summing to 4.1 min.", "Together these used 5.9 vCPU-hours."]}}